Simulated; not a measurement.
{"formula": "Ti2VMo6", "space_group": "C2/m", "property": "magnetic moments under pressure", "method": {"name": "r²SCAN, from cells of slightly less and more volume with the shape and atoms relaxed, at 0 K", "program": "dft", "known_error": "In our tests of r²SCAN on three strongly magnetic metals, the net moment's fall with pressure was within 12% of the measured one in two of them, but three times too small in YFe₂, and in 29 crystals whose d ln m/d ln V was 1 or more, another meta-GGA found no magnetic order in half, and typically differed by a factor of two in the rest."}, "caution": "The crystal's structure or ground state is in some doubt; see the notes after the results.", "values": {"log_moment_slope_with_log_volume": 16.7, "hydrostatic_bulk_modulus_GPa": 217}, "structure": {"cell": {"a": 12.954, "b": 4.377, "c": 5.221, "beta": 110.77}, "sites": [["Ti", "4i", 0.1128, 0, 0.563], ["V", "2a", 0, 0, 0], ["Mo", "4i", 0.2228, 0, 0.1225], ["Mo", "4i", 0.3351, 0, 0.6737], ["Mo", "4i", 0.4473, 0, 0.2227]], "relaxed_in": "r²SCAN", "starting_structure": "a calculated one from the Alexandria database"}, "ground_state": {"method": "r²SCAN", "program": "dft", "energy_above_hull_meV_per_atom": 28, "magnetic_order": "ferromagnetic", "kind_of_order_is_decided_in_this_method": false}, "notes_on_the_results": {"notes": ["With 2% less and more volume (steps of 0.02 in ln V), and the shape and atoms relaxed, in the same magnetic order, the pressure changes by +4.53 and −4.15 GPa, which is a bulk modulus of 217 GPa. Each 1% of volume changes a by 0.37%, b by 0.35% and c by 0.31%, and the angles too.", "The integral of the spin density's size, which is 0.11 μB per atom, changes by −34.72% when squeezed and by +32.23% when stretched, so d ln m/d ln V is 16.74. The net moment changes by −0.202 and +0.179 μB per formula unit.", "The remaining notes are on the crystal's structure and ground state.", "The magnetic order is undecided, since the lowest states are too close to rank with confidence. DFT often gives a metal weak moments that the real one lacks, so this one's may not be real."]}, "run_times": {"this_property": ["r²SCAN relaxation in a fixed cell, 11 runs (9 atoms, 768 k-points, spin-polarised): from 38 s to 2.3 min (both of those: 3 steps) on 16 vCPUs, summing to 11 min."]}}